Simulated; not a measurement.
{"formula": "SrTeSe2", "space_group": "Pm", "property": "point defect", "of": {"defect": "Br on Se's site", "site": ["Se", "2c", 0.5133, 0.2546, 0.1405]}, "method": {"name": "r²SCAN+rVV10 supercell at one k-point, searched from several starting structures in PBEsol, corrected for its size, and set against HSE06's band edges", "program": "VASP 6.6.1, with our DFT code for the band edges and the permittivity, and pydefect 0.10.1 for the correction"}, "notes": ["Charges from +1 to −1 were calculated, in a supercell of 48 atoms whose images lie 11.5 Å apart. There, at one mean-value k-point, away from Γ, VASP relaxed eleven defect structures with PBEsol, and then, with r²SCAN+rVV10, the best at each charge that the defect held. A relaxation stops, often at its first step in the second functional, once it is predicted to gain under 4 meV more in the first or 8 meV in the second, and that gain is counted. One that runs out of steps may have up to 50 meV left. The size correction (after Kumagai and Oba) uses a static permittivity of 9 to 41 by axis. Of two sites it is on the one that is lowest at a charge of +1, by 0.08 eV in PBEsol. Its other charges were started only there, and on another site its levels may differ.", "Only the nearest neighbours are listed, so longer bonds may be left out.", "The remaining notes are on the crystal's structure and ground state.", "Without spin–orbit coupling, a narrow gap in r²SCAN+rVV10 of a compound of Sb, Te, Hg or Tl can be too wide as well as too narrow.", "With spin–orbit coupling a gap in r²SCAN+rVV10 is usually too narrow, so it needn't be nearer the real one than the gap without."], "caution": "Some of these results are doubtful; see the notes after them.", "values": {"host_band_gap_eV": 0.94, "stable_charges": [1, 0], "transition_levels": [{"charges": "+1/0", "above_valence_band_eV": 0.93, "below_conduction_band_eV": 0.01, "kind": "shallow donor"}], "formation_energy_with_fermi_level_at_valence_band_top_eV": {"+1": 0.17, "0": 1.1}, "formation_energy_with_fermi_level_in_mid_gap_eV": 0.64, "growth_for_these_energies": {"favours_the_defect": "most", "chemical_potentials_from_elements_at_0_K_eV": {"Br": -1.29, "Se": -0.09}, "in_equilibrium_with": ["the phases into which the crystal would decompose, in its place", "elemental Te", "solid SrSe from the Materials Project", "solid SrTeSe₃ (structure by analogy)", "solid SrBr₂ from the Materials Project"]}}, "structure": {"cell": {"a": 4.434, "b": 7.746, "c": 7.077, "beta": 92.34}, "sites": [["Sr", "1a", 0, 0, 0], ["Sr", "1b", 0.0126, 0.5, 0.3013], ["Te", "1a", 0.2559, 0, 0.4734], ["Te", "1b", 0.3258, 0.5, 0.8731], ["Se", "2c", -0.0094, 0.25, 0.6492], ["Se", "2c", 0.5133, 0.2546, 0.1405]], "relaxed_in": "r²SCAN+rVV10", "starting_structure": "a calculated one from the Alexandria database"}, "ground_state": {"method": "r²SCAN+rVV10", "program": "our DFT code", "energy_above_hull_meV_per_atom": 56, "magnetic_order": "none"}, "notes_on_the_results": {"notes": ["Aligned by the mean electrostatic potential, HSE06's valence-band top lies 0.21 eV below r²SCAN+rVV10's, and its conduction-band bottom 0.14 eV above r²SCAN+rVV10's, whose gap is 0.59 eV with the supercell's settings. These values leave out spin–orbit coupling, which narrows the ground state's gap by 0.12 eV. Unless it is said below, a deep level stays put while those edges move, so its depth changes by that edge's shift.", "The level (+1/0) is shallow: no deeper state of its electron was found by a search that began in PBEsol, and a hydrogen-like model with a calculated band mass of 0.28 free-electron masses binds it by under 0.01 eV.", "At a charge of +1, it has 4 Sr at 3.12 to 3.28 Å and 2 Te at 3.21 to 3.43 Å, where Se had 2 Te at 2.79 to 3.31 Å and 4 Sr at 3.10 to 3.17 Å.", "These energies put the crystal 56 meV per atom above its competing phases of other formulas, so it is taken as level with them, which narrows the chemical potentials' range or fixes them.", "At a charge of −1 the extra electrons spread widely from each of the search's usual starting structures that settled in PBEsol, whose conduction band lies too low. So four distorted starting structures were relaxed again at a k-point where that band lies 0.35 eV higher. None gave a settled structure with those electrons localised in the gap. A DX centre isn't ruled out.", "Br₂ is taken as no richer than at 1000 K and 1 bar, and all else is at 0 K. No growth is in equilibrium with so unstable a crystal. Its own atoms' chemical potentials are on average 0.06 eV higher than those that are used, and one element's may be many times that, which would shift the formation energies, but not the levels."], "on_the_method": {"known_error": "Twenty donors' levels were 0.15 eV from measured ones on average, but the seven deeper than 0.1 eV were 0.4 off and the worst 1.4; formation energies were 0.5 eV off for Schottky and Frenkel pairs, nearly all in halides, and a like calculation of neutral oxygen vacancies was 0.8 eV off."}}, "run_times": {"this_property": ["Our DFT code, r²SCAN single point, 2 runs (8 atoms): 14 s (45 k-points) and 21 s (168 k-points) on 4 vCPUs (AMD EPYC).", "Our DFT code, r²SCAN single point with band energies (8 atoms, 90 k-points, bands at 176 k-points): 17 s on 16 vCPUs (AMD EPYC).", "Our DFT code, r²SCAN single point with band energies, 2 runs (8 atoms, 90 k-points): 19 s (bands at 20 k-points) and 25 s (bands at 30 k-points) on 4 vCPUs (AMD EPYC).", "Our DFT code, HSE06 single point with band energies (8 atoms, 72 k-points, bands at 4 k-points): 2.3 min on 16 vCPUs (AMD EPYC).", "Our DFT code, r²SCAN single point with band energies (8 atoms, 84 k-points, bands at 4 k-points): 17 s on 4 vCPUs (Intel Xeon).", "Our DFT code, r²SCAN DFPT Γ-point phonons, permittivity and Born charges with their ground state (8 atoms, 90 k-points, 420-point k-mesh for the density and further k-points of its own for the field's response): 90 s on 16 vCPUs (AMD EPYC).", "pydefect, finite-size charge corrections, 10 runs: 2 to 3 s each on 4 vCPUs, summing to 23 s.", "Its runs, timed or not, include those on the perfect crystal, and any on an element, but not those behind its hull of competing phases."]}}